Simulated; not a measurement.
{"material": "amorphous Al₀.₇Zr₀.₃O₁.₆₅ on GaN", "family": "amorphous insulators on GaN and silicon carbide", "design": {"channel": "GaN", "host": "Al", "guest": "Zr", "share": 0.3, "nitrogen": 0}, "what": "one periodic stack of amorphous Al₀.₇Zr₀.₃O₁.₆₅ and GaN(0001), with two interfaces", "formula": "Al32Ga120Zr14H18N120O85", "method": "Quenched from the melt with the learned potential PET-MAD, and partly relaxed in r²SCAN with the channel's inner planes held. The barriers use this stack's line-up, HSE06 edges for the channel, and dielectric-dependent PBE0 edges for the vibrating glass. The channel is two mirrored halves, whose backs are capped with hydrogen and face each other across a gap.", "check_against_measurements": {"summary": "Barriers for holes were compared with 18 photoemission values from three groups, mostly of simple oxides on GaN. A change of insulator within one group's values was 0.63 eV off, against 1.03 eV for predicting no change, but among the metal oxides alone it was hardly better than predicting no change. Barriers for electrons failed the same check (1.6 eV off, no better than no change), and oxynitrides, the interface's own dipole and the other properties are unchecked.", "properties": {"barrier for holes": {"bar": "missed, with an error in a change of 0.63 eV, where 0.5 was allowed and predicting no change gives 1.03", "least_change_taken_as_resolved": "0.65 eV"}}, "failed": {"barrier for electrons": "an error in a change of 1.63 eV, against a bar of 0.50 and 1.60 for predicting no change"}}, "caveats": ["The hybrid's gaps of these glasses can miss those of real films by about 2 eV either way. Silica's is 9.9 eV against a measured 8.9 (Afanas'ev and Stesmans, 2000), and MgO's barriers on GaN are 2.3 eV for holes and 0.1 for electrons, against a measured 1.2 and 2.8 (Supardan and colleagues, 2019)."], "caution": "Some of these results are doubtful; see the notes after them.", "against_photoemission": "This very pair wasn't compared. In the check's Al₂O₃ on GaN, the insulator's conduction edge over the channel's valence edge is 0.13 eV above the median of 3 series of measurements (whose values span 0.8 eV), and the barrier for holes is within 0.1 eV of the median of 2 series of measurements (whose values span 0.8 eV). This design may miss by another amount.", "quench_ps": 13.8, "barriers_ev": {"electrons": 2.394, "holes": 1.319}, "r2scan_gap_at_one_k_point_ev": 2.204, "largest_force_left_ev_angstrom": 0.098, "structure_from_learned_potential": {"lattice_angstrom": [[9.567, 5.524, 0.0], [-9.567, 5.524, 0.0], [0.0, 0.0, 46.036]], "sites_fractional": [["Ga", 0.004, 0.5026, 0.6071], ["Ga", 0.1736, 0.836, 0.6069], ["Ga", 0.0003, 0.9975, 0.6093], ["Ga", 0.1686, 0.3356, 0.6107], ["Ga", 0.3418, 0.672, 0.6144], ["Ga", 0.3341, 0.1649, 0.6065], ["Ga", 0.5031, 0.5013, 0.6091], ["Ga", 0.6694, 0.8305, 0.6134], ["Ga", 0.5019, 0.9977, 0.6078], ["Ga", 0.6651, 0.3289, 0.6083], ["Ga", 0.8383, 0.6652, 0.609], ["Ga", 0.8296, 0.1668, 0.6091], ["N", 0.1742, 0.6666, 0.5958], ["N", 0.3392, 0.0032, 0.5933], ["N", 0.1645, 0.1669, 0.596], ["N", 0.3339, 0.5027, 0.5972], ["N", 0.5056, 0.83, 0.5962], ["N", 0.5011, 0.3331, 0.5943], ["N", 0.6725, 0.669, 0.5962], ["N", 0.8329, 0.9992, 0.5977], ["N", 0.6674, 0.166, 0.594], ["N", 0.8328, 0.4972, 0.5954], ["N", 0.0031, 0.8337, 0.5948], ["N", 0.0004, 0.3317, 0.5957], ["Ga", 0.1692, 0.6668, 0.5532], ["Ga", 0.3347, 0.0007, 0.5519], ["Ga", 0.1659, 0.167, 0.5531], ["Ga", 0.3332, 0.5012, 0.5542], ["Ga", 0.5006, 0.8316, 0.5539], ["Ga", 0.5004, 0.3337, 0.5525], ["Ga", 0.6674, 0.6676, 0.5536], ["Ga", 0.8322, 0.999, 0.554], ["Ga", 0.6666, 0.1665, 0.5524], ["Ga", 0.8328, 0.4996, 0.5528], ["Ga", 0.0004, 0.8334, 0.5527], ["Ga", 0.0001, 0.3326, 0.5531], ["N", 0.0, 0.5, 0.5391], ["N", 0.1667, 0.8333, 0.5391], ["N", 0.0, 0.0, 0.5391], ["N", 0.1667, 0.3333, 0.5391], ["N", 0.3333, 0.6667, 0.5391], ["N", 0.3333, 0.1667, 0.5391], ["N", 0.5, 0.5, 0.5391], ["N", 0.6667, 0.8333, 0.5391], ["N", 0.5, 0.0, 0.5391], ["N", 0.6667, 0.3333, 0.5391], ["N", 0.8333, 0.6667, 0.5391], ["N", 0.8333, 0.1667, 0.5391], ["Ga", 0.0, 0.5, 0.4966], ["Ga", 0.1667, 0.8333, 0.4966], ["Ga", 0.0, 0.0, 0.4966], ["Ga", 0.1667, 0.3333, 0.4966], ["Ga", 0.3333, 0.6667, 0.4966], ["Ga", 0.3333, 0.1667, 0.4966], ["Ga", 0.5, 0.5, 0.4966], ["Ga", 0.6667, 0.8333, 0.4966], ["Ga", 0.5, 0.0, 0.4966], ["Ga", 0.6667, 0.3333, 0.4966], ["Ga", 0.8333, 0.6667, 0.4966], ["Ga", 0.8333, 0.1667, 0.4966], ["N", 0.1667, 0.6667, 0.4827], ["N", 0.3333, 1.0, 0.4827], ["N", 0.1667, 0.1667, 0.4827], ["N", 0.3333, 0.5, 0.4827], ["N", 0.5, 0.8333, 0.4827], ["N", 0.5, 0.3333, 0.4827], ["N", 0.6667, 0.6667, 0.4827], ["N", 0.8333, 1.0, 0.4827], ["N", 0.6667, 0.1667, 0.4827], ["N", 0.8333, 0.5, 0.4827], ["N", 0.0, 0.8333, 0.4827], ["N", 1.0, 0.3333, 0.4827], ["Ga", 0.1667, 0.6667, 0.4402], ["Ga", 0.3333, 1.0, 0.4402], ["Ga", 0.1667, 0.1667, 0.4402], ["Ga", 0.3333, 0.5, 0.4402], ["Ga", 0.5, 0.8333, 0.4402], ["Ga", 0.5, 0.3333, 0.4402], ["Ga", 0.6667, 0.6667, 0.4402], ["Ga", 0.8333, 1.0, 0.4402], ["Ga", 0.6667, 0.1667, 0.4402], ["Ga", 0.8333, 0.5, 0.4402], ["Ga", 0.0, 0.8333, 0.4402], ["Ga", 1.0, 0.3333, 0.4402], ["N", 0.0, 0.5, 0.4263], ["N", 0.1667, 0.8333, 0.4263], ["N", 0.0, 0.0, 0.4263], ["N", 0.1667, 0.3333, 0.4263], ["N", 0.3333, 0.6667, 0.4263], ["N", 0.3333, 0.1667, 0.4263], ["N", 0.5, 0.5, 0.4263], ["N", 0.6667, 0.8333, 0.4263], ["N", 0.5, 0.0, 0.4263], ["N", 0.6667, 0.3333, 0.4263], ["N", 0.8333, 0.6667, 0.4263], ["N", 0.8333, 0.1667, 0.4263], ["Ga", 0.0, 0.5, 0.3838], ["Ga", 0.1667, 0.8333, 0.3838], ["Ga", 0.0, 0.0, 0.3838], ["Ga", 0.1667, 0.3333, 0.3838], ["Ga", 0.3333, 0.6667, 0.3838], ["Ga", 0.3333, 0.1667, 0.3838], ["Ga", 0.5, 0.5, 0.3838], ["Ga", 0.6667, 0.8333, 0.3838], ["Ga", 0.5, 0.0, 0.3838], ["Ga", 0.6667, 0.3333, 0.3838], ["Ga", 0.8333, 0.6667, 0.3838], ["Ga", 0.8333, 0.1667, 0.3838], ["N", 0.1667, 0.6667, 0.3699], ["N", 0.3333, 1.0, 0.3699], ["N", 0.1667, 0.1667, 0.3699], ["N", 0.3333, 0.5, 0.3699], ["N", 0.5, 0.8333, 0.3699], ["N", 0.5, 0.3333, 0.3699], ["N", 0.6667, 0.6667, 0.3699], ["N", 0.8333, 1.0, 0.3699], ["N", 0.6667, 0.1667, 0.3699], ["N", 0.8333, 0.5, 0.3699], ["N", 0.0, 0.8333, 0.3699], ["N", 1.0, 0.3333, 0.3699], ["H", 0.3333, 1.0, 0.3477], ["H", 0.1667, 0.1667, 0.3477], ["H", 0.3333, 0.5, 0.3477], ["H", 0.5, 0.8333, 0.3477], ["H", 0.6667, 0.6667, 0.3477], ["H", 0.6667, 0.1667, 0.3477], ["H", 0.8333, 0.5, 0.3477], ["H", 0.0, 0.8333, 0.3477], ["H", 1.0, 0.3333, 0.3477], ["Ga", 0.0029, 0.5016, 0.0012], ["Ga", 0.1705, 0.8328, 0.0023], ["Ga", 0.0075, 0.0002, 0.9993], ["Ga", 0.1714, 0.3363, 0.9995], ["Ga", 0.3391, 0.665, 0.9999], ["Ga", 0.3341, 0.1653, 0.0013], ["Ga", 0.5073, 0.5059, 0.0007], ["Ga", 0.6682, 0.8381, 0.0009], ["Ga", 0.5019, 0.0054, 0.0008], ["Ga", 0.669, 0.3364, 0.001], ["Ga", 0.8331, 0.6707, 0.999], ["Ga", 0.8361, 0.1696, 0.0004], ["N", 0.171, 0.6661, 0.0146], ["N", 0.335, 0.0003, 0.0153], ["N", 0.1688, 0.1693, 0.0135], ["N", 0.3368, 0.4989, 0.0143], ["N", 0.5009, 0.8363, 0.0139], ["N", 0.4994, 0.3351, 0.0143], ["N", 0.6708, 0.6727, 0.0148], ["N", 0.8396, 0.0027, 0.013], ["N", 0.671, 0.1704, 0.0147], ["N", 0.837, 0.5055, 0.0132], ["N", 0.002, 0.8314, 0.0142], ["N", 0.0038, 0.3347, 0.014], ["Ga", 0.1675, 0.6664, 0.0567], ["Ga", 0.3338, 0.0001, 0.0571], ["Ga", 0.1667, 0.1671, 0.0562], ["Ga", 0.3336, 0.4996, 0.0564], ["Ga", 0.4998, 0.8335, 0.0564], ["Ga", 0.4997, 0.3337, 0.0565], ["Ga", 0.6674, 0.6674, 0.0567], ["Ga", 0.8346, 0.0004, 0.056], ["Ga", 0.6674, 0.1673, 0.0567], ["Ga", 0.834, 0.5013, 0.0561], ["Ga", 0.9997, 0.8327, 0.0564], ["Ga", 0.0008, 0.3333, 0.0564], ["N", 0.0, 0.5, 0.0703], ["N", 0.1667, 0.8333, 0.0703], ["N", 0.0, 0.0, 0.0703], ["N", 0.1667, 0.3333, 0.0703], ["N", 0.3333, 0.6667, 0.0703], ["N", 0.3333, 0.1667, 0.0703], ["N", 0.5, 0.5, 0.0703], ["N", 0.6667, 0.8333, 0.0703], ["N", 0.5, 0.0, 0.0703], ["N", 0.6667, 0.3333, 0.0703], ["N", 0.8333, 0.6667, 0.0703], ["N", 0.8333, 0.1667, 0.0703], ["Ga", 0.0, 0.5, 0.1128], ["Ga", 0.1667, 0.8333, 0.1128], ["Ga", 0.0, 0.0, 0.1128], ["Ga", 0.1667, 0.3333, 0.1128], ["Ga", 0.3333, 0.6667, 0.1128], ["Ga", 0.3333, 0.1667, 0.1128], ["Ga", 0.5, 0.5, 0.1128], ["Ga", 0.6667, 0.8333, 0.1128], ["Ga", 0.5, 0.0, 0.1128], ["Ga", 0.6667, 0.3333, 0.1128], ["Ga", 0.8333, 0.6667, 0.1128], ["Ga", 0.8333, 0.1667, 0.1128], ["N", 0.1667, 0.6667, 0.1267], ["N", 0.3333, 1.0, 0.1267], ["N", 0.1667, 0.1667, 0.1267], ["N", 0.3333, 0.5, 0.1267], ["N", 0.5, 0.8333, 0.1267], ["N", 0.5, 0.3333, 0.1267], ["N", 0.6667, 0.6667, 0.1267], ["N", 0.8333, 1.0, 0.1267], ["N", 0.6667, 0.1667, 0.1267], ["N", 0.8333, 0.5, 0.1267], ["N", 0.0, 0.8333, 0.1267], ["N", 1.0, 0.3333, 0.1267], ["Ga", 0.1667, 0.6667, 0.1692], ["Ga", 0.3333, 1.0, 0.1692], ["Ga", 0.1667, 0.1667, 0.1692], ["Ga", 0.3333, 0.5, 0.1692], ["Ga", 0.5, 0.8333, 0.1692], ["Ga", 0.5, 0.3333, 0.1692], ["Ga", 0.6667, 0.6667, 0.1692], ["Ga", 0.8333, 1.0, 0.1692], ["Ga", 0.6667, 0.1667, 0.1692], ["Ga", 0.8333, 0.5, 0.1692], ["Ga", 0.0, 0.8333, 0.1692], ["Ga", 1.0, 0.3333, 0.1692], ["N", 0.0, 0.5, 0.1832], ["N", 0.1667, 0.8333, 0.1832], ["N", 0.0, 0.0, 0.1832], ["N", 0.1667, 0.3333, 0.1832], ["N", 0.3333, 0.6667, 0.1832], ["N", 0.3333, 0.1667, 0.1832], ["N", 0.5, 0.5, 0.1832], ["N", 0.6667, 0.8333, 0.1832], ["N", 0.5, 0.0, 0.1832], ["N", 0.6667, 0.3333, 0.1832], ["N", 0.8333, 0.6667, 0.1832], ["N", 0.8333, 0.1667, 0.1832], ["Ga", 0.0, 0.5, 0.2257], ["Ga", 0.1667, 0.8333, 0.2257], ["Ga", 0.0, 0.0, 0.2257], ["Ga", 0.1667, 0.3333, 0.2257], ["Ga", 0.3333, 0.6667, 0.2257], ["Ga", 0.3333, 0.1667, 0.2257], ["Ga", 0.5, 0.5, 0.2257], ["Ga", 0.6667, 0.8333, 0.2257], ["Ga", 0.5, 0.0, 0.2257], ["Ga", 0.6667, 0.3333, 0.2257], ["Ga", 0.8333, 0.6667, 0.2257], ["Ga", 0.8333, 0.1667, 0.2257], ["N", 0.1667, 0.6667, 0.2396], ["N", 0.3333, 1.0, 0.2396], ["N", 0.1667, 0.1667, 0.2396], ["N", 0.3333, 0.5, 0.2396], ["N", 0.5, 0.8333, 0.2396], ["N", 0.5, 0.3333, 0.2396], ["N", 0.6667, 0.6667, 0.2396], ["N", 0.8333, 1.0, 0.2396], ["N", 0.6667, 0.1667, 0.2396], ["N", 0.8333, 0.5, 0.2396], ["N", 0.0, 0.8333, 0.2396], ["N", 1.0, 0.3333, 0.2396], ["H", 0.3333, 1.0, 0.2617], ["H", 0.1667, 0.1667, 0.2617], ["H", 0.3333, 0.5, 0.2617], ["H", 0.5, 0.8333, 0.2617], ["H", 0.6667, 0.6667, 0.2617], ["H", 0.6667, 0.1667, 0.2617], ["H", 0.8333, 0.5, 0.2617], ["H", 0.0, 0.8333, 0.2617], ["H", 1.0, 0.3333, 0.2617], ["O", 0.0657, 0.4948, 0.8635], ["O", 0.1977, 0.1955, 0.6941], ["O", 0.8005, 0.8242, 0.9153], ["O", 0.207, 0.972, 0.6926], ["O", 0.0011, 0.9766, 0.6507], ["O", 0.5287, 0.1931, 0.7411], ["Al", 0.8881, 0.2608, 0.7263], ["O", 0.3504, 0.9571, 0.7891], ["O", 0.3355, 0.7379, 0.8578], ["O", 0.8066, 0.3815, 0.8526], ["Al", 0.1687, 0.6643, 0.8764], ["O", 0.4838, 0.5983, 0.8448], ["O", 0.3398, 0.9054, 0.726], ["O", 0.8782, 0.6816, 0.6491], ["O", 0.0285, 0.5012, 0.9607], ["O", 0.5184, 0.9099, 0.9007], ["O", 0.6941, 0.8076, 0.6544], ["Zr", 0.3554, 0.4709, 0.9316], ["O", 0.6482, 0.3526, 0.9627], ["Al", 0.3725, 0.8492, 0.7612], ["O", 0.1017, 0.8656, 0.8051], ["O", 0.3499, 0.0376, 0.9099], ["O", 0.9472, 0.2049, 0.754], ["O", 0.5212, 0.8715, 0.6984], ["Al", 0.4691, 0.0251, 0.8829], ["O", 0.2392, 0.1681, 0.8671], ["O", 0.3428, 0.9844, 0.8539], ["Al", 0.8219, 0.3619, 0.7865], ["O", 0.8597, 0.9225, 0.7541], ["Al", 0.6332, 0.273, 0.8389], ["O", 0.8173, 0.2001, 0.6494], ["Al", 0.8322, 0.9422, 0.8863], ["O", 0.1155, 0.7017, 0.6919], ["O", 0.1714, 0.3385, 0.8383], ["Al", 0.0016, 0.2287, 0.8238], ["Zr", 0.0987, 0.8027, 0.7269], ["O", 0.8341, 0.477, 0.6926], ["O", 0.7035, 0.8662, 0.858], ["O", 0.5254, 0.6559, 0.9128], ["O", 0.0817, 0.8938, 0.9146], ["Al", 0.4781, 0.4817, 0.7175], ["O", 0.8155, 0.7542, 0.8121], ["Zr", 0.6534, 0.0122, 0.9357], ["O", 0.1314, 0.3347, 0.6508], ["O", 0.5238, 0.0403, 0.9615], ["O", 0.8753, 0.5301, 0.8032], ["Al", 0.9693, 0.4879, 0.8314], ["O", 0.1664, 0.3449, 0.9579], ["Al", 0.2212, 0.9745, 0.941], ["Al", 0.8558, 0.814, 0.6671], ["Al", 0.1938, 0.3517, 0.6891], ["O", 0.5009, 0.3441, 0.6973], ["O", 0.5277, 0.9974, 0.6467], ["Al", 0.5028, 0.127, 0.7775], ["O", 0.9295, 0.7123, 0.7561], ["O", 0.1859, 0.8198, 0.9617], ["Zr", 0.1625, 0.9711, 0.8736], ["O", 0.5933, 0.6826, 0.768], ["Al", 0.6575, 0.7062, 0.9417], ["O", 0.848, 0.1868, 0.96], ["Al", 0.938, 0.8462, 0.9379], ["Al", 0.3043, 0.3054, 0.7779], ["Al", 0.6425, 0.151, 0.6665], ["Al", 0.1686, 0.0674, 0.6677], ["Zr", 0.3709, 0.3655, 0.8516], ["O", 0.6163, 0.1276, 0.8597], ["O", 0.8141, 0.7036, 0.9593], ["Al", 0.2034, 0.5884, 0.7812], ["O", 0.6474, 0.188, 0.9137], ["Zr", 0.5081, 0.2315, 0.9356], ["O", 0.625, 0.2913, 0.6484], ["Al", 0.9291, 0.7115, 0.7952], ["Zr", 0.6893, 0.3792, 0.7211], ["Zr", 0.4651, 0.6063, 0.7987], ["Zr", 0.2607, 0.8207, 0.8238], ["Al", 0.5262, 0.7301, 0.6795], ["O", 0.832, 0.3632, 0.7487], ["O", 0.3255, 0.1771, 0.647], ["O", 0.5235, 0.556, 0.962], ["O", 0.8027, 0.0643, 0.9041], ["Zr", 0.7593, 0.7368, 0.7388], ["O", 0.2803, 0.4418, 0.8896], ["O", 0.1349, 0.1493, 0.785], ["O", 0.3726, 0.1807, 0.7851], ["O", 0.3302, 0.1285, 0.9618], ["Zr", 0.5046, 0.7376, 0.8749], ["O", 0.9612, 0.9452, 0.8629], ["Al", 0.4895, 0.3262, 0.6594], ["O", 0.2686, 0.474, 0.7781], ["O", 0.413, 0.4053, 0.8075], ["Zr", 0.3403, 0.8731, 0.6767], ["O", 0.1784, 0.9956, 0.7472], ["O", 0.4802, 0.0916, 0.6902], ["O", 0.106, 0.7619, 0.858], ["O", 0.9996, 0.3396, 0.9087], ["O", 0.321, 0.6425, 0.9604], ["O", 0.5073, 0.4814, 0.6476], ["O", 0.9412, 0.2085, 0.8601], ["O", 0.5517, 0.9935, 0.7587], ["Zr", 0.8096, 0.2451, 0.8834], ["O", 0.5253, 0.3275, 0.8532], ["Al", 0.5496, 0.0251, 0.7203], ["O", 0.3779, 0.7399, 0.7926], ["Al", 0.9618, 0.6056, 0.6708], ["O", 0.0459, 0.982, 0.9611], ["O", 0.4324, 0.3511, 0.9213], ["O", 0.6451, 0.5092, 0.7393], ["O", 0.1298, 0.6129, 0.813], ["O", 0.2188, 0.8606, 0.6444], ["Al", 0.8445, 0.8975, 0.8313], ["Al", 0.9776, 0.3399, 0.6618], ["Al", 0.9564, 0.0763, 0.7721], ["O", 0.9063, 0.7961, 0.7025], ["O", 0.9449, 0.3402, 0.8079], ["O", 0.3842, 0.709, 0.6542], ["O", 0.9981, 0.4976, 0.6476], ["O", 0.6032, 0.6666, 0.7056], ["O", 0.8998, 0.054, 0.8104], ["O", 0.346, 0.4992, 0.6987], ["Al", 0.004, 0.3357, 0.9463], ["O", 0.7238, 0.1713, 0.7055], ["O", 0.1883, 0.6993, 0.7559], ["Zr", 0.3384, 0.1442, 0.7203], ["O", 0.1951, 0.6779, 0.9121], ["Al", 0.182, 0.6631, 0.9481], ["O", 0.6485, 0.244, 0.8005], ["Al", 0.1077, 0.3645, 0.8741], ["Al", 0.2074, 0.0254, 0.7848], ["O", 0.6613, 0.8545, 0.9601], ["O", 0.0213, 0.3345, 0.6986], ["O", 0.358, 0.3309, 0.7412]]}, "structure_after_r2scan": {"lattice_angstrom": [[9.567, 5.524, 0.0], [-9.567, 5.524, 0.0], [0.0, 0.0, 46.036]], "sites_fractional": [["Ga", 0.0015, 0.5014, 0.6072], ["Ga", 0.1714, 0.8348, 0.6069], ["Ga", 0.9981, 0.9961, 0.6091], ["Ga", 0.1651, 0.334, 0.6111], ["Ga", 0.3401, 0.671, 0.6144], ["Ga", 0.3311, 0.1635, 0.6065], ["Ga", 0.5009, 0.4998, 0.6091], ["Ga", 0.6673, 0.8299, 0.6128], ["Ga", 0.4994, 0.9966, 0.6078], ["Ga", 0.6619, 0.3272, 0.6085], ["Ga", 0.8361, 0.6639, 0.6088], ["Ga", 0.8268, 0.1656, 0.6092], ["N", 0.1721, 0.6653, 0.5959], ["N", 0.337, 0.0022, 0.5933], ["N", 0.1621, 0.1661, 0.596], ["N", 0.3314, 0.5009, 0.5974], ["N", 0.5037, 0.8294, 0.5961], ["N", 0.4985, 0.3314, 0.5942], ["N", 0.6704, 0.6679, 0.5961], ["N", 0.8312, 0.9988, 0.5975], ["N", 0.6651, 0.165, 0.594], ["N", 0.8303, 0.4957, 0.5955], ["N", 0.0011, 0.8324, 0.5947], ["N", 0.9978, 0.3307, 0.5957], ["Ga", 0.169, 0.6666, 0.5534], ["Ga", 0.3345, 0.0007, 0.552], ["Ga", 0.1656, 0.1671, 0.5532], ["Ga", 0.3326, 0.5009, 0.5543], ["Ga", 0.5004, 0.8317, 0.5539], ["Ga", 0.5002, 0.3335, 0.5526], ["Ga", 0.6672, 0.6675, 0.5536], ["Ga", 0.832, 0.9992, 0.5539], ["Ga", 0.6663, 0.1665, 0.5525], ["Ga", 0.8324, 0.4994, 0.5529], ["Ga", 0.0001, 0.8333, 0.5527], ["Ga", 0.9999, 0.3325, 0.5532], ["N", 0.0, 0.5, 0.5391], ["N", 0.1667, 0.8333, 0.5391], ["N", 0.0, 0.0, 0.5391], ["N", 0.1667, 0.3333, 0.5391], ["N", 0.3333, 0.6667, 0.5391], ["N", 0.3333, 0.1667, 0.5391], ["N", 0.5, 0.5, 0.5391], ["N", 0.6667, 0.8333, 0.5391], ["N", 0.5, 0.0, 0.5391], ["N", 0.6667, 0.3333, 0.5391], ["N", 0.8333, 0.6667, 0.5391], ["N", 0.8333, 0.1667, 0.5391], ["Ga", 0.0, 0.5, 0.4966], ["Ga", 0.1667, 0.8333, 0.4966], ["Ga", 0.0, 0.0, 0.4966], ["Ga", 0.1667, 0.3333, 0.4966], ["Ga", 0.3333, 0.6667, 0.4966], ["Ga", 0.3333, 0.1667, 0.4966], ["Ga", 0.5, 0.5, 0.4966], ["Ga", 0.6667, 0.8333, 0.4966], ["Ga", 0.5, 0.0, 0.4966], ["Ga", 0.6667, 0.3333, 0.4966], ["Ga", 0.8333, 0.6667, 0.4966], ["Ga", 0.8333, 0.1667, 0.4966], ["N", 0.1667, 0.6667, 0.4827], ["N", 0.3333, 1.0, 0.4827], ["N", 0.1667, 0.1667, 0.4827], ["N", 0.3333, 0.5, 0.4827], ["N", 0.5, 0.8333, 0.4827], ["N", 0.5, 0.3333, 0.4827], ["N", 0.6667, 0.6667, 0.4827], ["N", 0.8333, 1.0, 0.4827], ["N", 0.6667, 0.1667, 0.4827], ["N", 0.8333, 0.5, 0.4827], ["N", 0.0, 0.8333, 0.4827], ["N", 1.0, 0.3333, 0.4827], ["Ga", 0.1667, 0.6667, 0.4402], ["Ga", 0.3333, 1.0, 0.4402], ["Ga", 0.1667, 0.1667, 0.4402], ["Ga", 0.3333, 0.5, 0.4402], ["Ga", 0.5, 0.8333, 0.4402], ["Ga", 0.5, 0.3333, 0.4402], ["Ga", 0.6667, 0.6667, 0.4402], ["Ga", 0.8333, 1.0, 0.4402], ["Ga", 0.6667, 0.1667, 0.4402], ["Ga", 0.8333, 0.5, 0.4402], ["Ga", 0.0, 0.8333, 0.4402], ["Ga", 1.0, 0.3333, 0.4402], ["N", 0.0, 0.5, 0.4263], ["N", 0.1667, 0.8333, 0.4263], ["N", 0.0, 0.0, 0.4263], ["N", 0.1667, 0.3333, 0.4263], ["N", 0.3333, 0.6667, 0.4263], ["N", 0.3333, 0.1667, 0.4263], ["N", 0.5, 0.5, 0.4263], ["N", 0.6667, 0.8333, 0.4263], ["N", 0.5, 0.0, 0.4263], ["N", 0.6667, 0.3333, 0.4263], ["N", 0.8333, 0.6667, 0.4263], ["N", 0.8333, 0.1667, 0.4263], ["Ga", 0.0, 0.5, 0.3838], ["Ga", 0.1667, 0.8333, 0.3838], ["Ga", 0.0, 0.0, 0.3838], ["Ga", 0.1667, 0.3333, 0.3838], ["Ga", 0.3333, 0.6667, 0.3838], ["Ga", 0.3333, 0.1667, 0.3838], ["Ga", 0.5, 0.5, 0.3838], ["Ga", 0.6667, 0.8333, 0.3838], ["Ga", 0.5, 0.0, 0.3838], ["Ga", 0.6667, 0.3333, 0.3838], ["Ga", 0.8333, 0.6667, 0.3838], ["Ga", 0.8333, 0.1667, 0.3838], ["N", 0.1667, 0.6667, 0.3699], ["N", 0.3333, 1.0, 0.3699], ["N", 0.1667, 0.1667, 0.3699], ["N", 0.3333, 0.5, 0.3699], ["N", 0.5, 0.8333, 0.3699], ["N", 0.5, 0.3333, 0.3699], ["N", 0.6667, 0.6667, 0.3699], ["N", 0.8333, 1.0, 0.3699], ["N", 0.6667, 0.1667, 0.3699], ["N", 0.8333, 0.5, 0.3699], ["N", 0.0, 0.8333, 0.3699], ["N", 1.0, 0.3333, 0.3699], ["H", 0.3333, 1.0, 0.3477], ["H", 0.1667, 0.1667, 0.3477], ["H", 0.3333, 0.5, 0.3477], ["H", 0.5, 0.8333, 0.3477], ["H", 0.6667, 0.6667, 0.3477], ["H", 0.6667, 0.1667, 0.3477], ["H", 0.8333, 0.5, 0.3477], ["H", 0.0, 0.8333, 0.3477], ["H", 1.0, 0.3333, 0.3477], ["Ga", 0.0002, 0.5008, 0.0009], ["Ga", 0.1679, 0.8324, 0.002], ["Ga", 0.0047, 0.9996, 0.9991], ["Ga", 0.1685, 0.3355, 0.9993], ["Ga", 0.3359, 0.6648, 0.9992], ["Ga", 0.3315, 0.1643, 0.001], ["Ga", 0.5038, 0.5049, 0.0005], ["Ga", 0.6655, 0.8375, 0.0006], ["Ga", 0.4994, 0.0049, 0.0007], ["Ga", 0.666, 0.3363, 0.0007], ["Ga", 0.8305, 0.6708, 0.9988], ["Ga", 0.8335, 0.1686, 0.0002], ["N", 0.1684, 0.6656, 0.0143], ["N", 0.3325, 0.9997, 0.0152], ["N", 0.1665, 0.1687, 0.0134], ["N", 0.3339, 0.499, 0.014], ["N", 0.4983, 0.8357, 0.0137], ["N", 0.4965, 0.3343, 0.0142], ["N", 0.6679, 0.6719, 0.0146], ["N", 0.837, 0.0018, 0.0129], ["N", 0.6688, 0.1705, 0.0145], ["N", 0.8345, 0.5053, 0.013], ["N", 0.9997, 0.8314, 0.0141], ["N", 0.0015, 0.3343, 0.0139], ["Ga", 0.1673, 0.6665, 0.0565], ["Ga", 0.3335, 1.0, 0.057], ["Ga", 0.1665, 0.1672, 0.0561], ["Ga", 0.3332, 0.4997, 0.0562], ["Ga", 0.4994, 0.8334, 0.0562], ["Ga", 0.4992, 0.3336, 0.0564], ["Ga", 0.6671, 0.6674, 0.0566], ["Ga", 0.8342, 0.0003, 0.0559], ["Ga", 0.6671, 0.1673, 0.0565], ["Ga", 0.8337, 0.5013, 0.056], ["Ga", 0.9995, 0.8327, 0.0563], ["Ga", 0.0005, 0.3333, 0.0563], ["N", 0.0, 0.5, 0.0703], ["N", 0.1667, 0.8333, 0.0703], ["N", 0.0, 0.0, 0.0703], ["N", 0.1667, 0.3333, 0.0703], ["N", 0.3333, 0.6667, 0.0703], ["N", 0.3333, 0.1667, 0.0703], ["N", 0.5, 0.5, 0.0703], ["N", 0.6667, 0.8333, 0.0703], ["N", 0.5, 0.0, 0.0703], ["N", 0.6667, 0.3333, 0.0703], ["N", 0.8333, 0.6667, 0.0703], ["N", 0.8333, 0.1667, 0.0703], ["Ga", 0.0, 0.5, 0.1128], ["Ga", 0.1667, 0.8333, 0.1128], ["Ga", 0.0, 0.0, 0.1128], ["Ga", 0.1667, 0.3333, 0.1128], ["Ga", 0.3333, 0.6667, 0.1128], ["Ga", 0.3333, 0.1667, 0.1128], ["Ga", 0.5, 0.5, 0.1128], ["Ga", 0.6667, 0.8333, 0.1128], ["Ga", 0.5, 0.0, 0.1128], ["Ga", 0.6667, 0.3333, 0.1128], ["Ga", 0.8333, 0.6667, 0.1128], ["Ga", 0.8333, 0.1667, 0.1128], ["N", 0.1667, 0.6667, 0.1267], ["N", 0.3333, 1.0, 0.1267], ["N", 0.1667, 0.1667, 0.1267], ["N", 0.3333, 0.5, 0.1267], ["N", 0.5, 0.8333, 0.1267], ["N", 0.5, 0.3333, 0.1267], ["N", 0.6667, 0.6667, 0.1267], ["N", 0.8333, 1.0, 0.1267], ["N", 0.6667, 0.1667, 0.1267], ["N", 0.8333, 0.5, 0.1267], ["N", 0.0, 0.8333, 0.1267], ["N", 1.0, 0.3333, 0.1267], ["Ga", 0.1667, 0.6667, 0.1692], ["Ga", 0.3333, 1.0, 0.1692], ["Ga", 0.1667, 0.1667, 0.1692], ["Ga", 0.3333, 0.5, 0.1692], ["Ga", 0.5, 0.8333, 0.1692], ["Ga", 0.5, 0.3333, 0.1692], ["Ga", 0.6667, 0.6667, 0.1692], ["Ga", 0.8333, 1.0, 0.1692], ["Ga", 0.6667, 0.1667, 0.1692], ["Ga", 0.8333, 0.5, 0.1692], ["Ga", 0.0, 0.8333, 0.1692], ["Ga", 1.0, 0.3333, 0.1692], ["N", 0.0, 0.5, 0.1832], ["N", 0.1667, 0.8333, 0.1832], ["N", 0.0, 0.0, 0.1832], ["N", 0.1667, 0.3333, 0.1832], ["N", 0.3333, 0.6667, 0.1832], ["N", 0.3333, 0.1667, 0.1832], ["N", 0.5, 0.5, 0.1832], ["N", 0.6667, 0.8333, 0.1832], ["N", 0.5, 0.0, 0.1832], ["N", 0.6667, 0.3333, 0.1832], ["N", 0.8333, 0.6667, 0.1832], ["N", 0.8333, 0.1667, 0.1832], ["Ga", 0.0, 0.5, 0.2257], ["Ga", 0.1667, 0.8333, 0.2257], ["Ga", 0.0, 0.0, 0.2257], ["Ga", 0.1667, 0.3333, 0.2257], ["Ga", 0.3333, 0.6667, 0.2257], ["Ga", 0.3333, 0.1667, 0.2257], ["Ga", 0.5, 0.5, 0.2257], ["Ga", 0.6667, 0.8333, 0.2257], ["Ga", 0.5, 0.0, 0.2257], ["Ga", 0.6667, 0.3333, 0.2257], ["Ga", 0.8333, 0.6667, 0.2257], ["Ga", 0.8333, 0.1667, 0.2257], ["N", 0.1667, 0.6667, 0.2396], ["N", 0.3333, 1.0, 0.2396], ["N", 0.1667, 0.1667, 0.2396], ["N", 0.3333, 0.5, 0.2396], ["N", 0.5, 0.8333, 0.2396], ["N", 0.5, 0.3333, 0.2396], ["N", 0.6667, 0.6667, 0.2396], ["N", 0.8333, 1.0, 0.2396], ["N", 0.6667, 0.1667, 0.2396], ["N", 0.8333, 0.5, 0.2396], ["N", 0.0, 0.8333, 0.2396], ["N", 1.0, 0.3333, 0.2396], ["H", 0.3333, 1.0, 0.2617], ["H", 0.1667, 0.1667, 0.2617], ["H", 0.3333, 0.5, 0.2617], ["H", 0.5, 0.8333, 0.2617], ["H", 0.6667, 0.6667, 0.2617], ["H", 0.6667, 0.1667, 0.2617], ["H", 0.8333, 0.5, 0.2617], ["H", 0.0, 0.8333, 0.2617], ["H", 1.0, 0.3333, 0.2617], ["O", 0.0518, 0.489, 0.8634], ["O", 0.1846, 0.1879, 0.6943], ["O", 0.7914, 0.8185, 0.9147], ["O", 0.1986, 0.9683, 0.6928], ["O", 0.9959, 0.973, 0.6503], ["O", 0.5175, 0.1869, 0.7408], ["Al", 0.8766, 0.2593, 0.7266], ["O", 0.3347, 0.9501, 0.7888], ["O", 0.3203, 0.7336, 0.8577], ["O", 0.792, 0.3766, 0.8528], ["Al", 0.1527, 0.6592, 0.8762], ["O", 0.4679, 0.5933, 0.8442], ["O", 0.3307, 0.9022, 0.726], ["O", 0.8733, 0.6796, 0.649], ["O", 0.0231, 0.499, 0.9603], ["O", 0.5061, 0.905, 0.9005], ["O", 0.6918, 0.81, 0.654], ["Zr", 0.3495, 0.4653, 0.9311], ["O", 0.6396, 0.3518, 0.9626], ["Al", 0.3606, 0.844, 0.7611], ["O", 0.0858, 0.86, 0.8051], ["O", 0.3446, 0.0356, 0.9099], ["O", 0.9355, 0.2004, 0.7536], ["O", 0.5176, 0.8766, 0.6981], ["Al", 0.4473, 0.0103, 0.8818], ["O", 0.2242, 0.1619, 0.8669], ["O", 0.3239, 0.9764, 0.8531], ["Al", 0.8051, 0.3574, 0.7869], ["O", 0.8458, 0.9179, 0.7537], ["Al", 0.6183, 0.2683, 0.8395], ["O", 0.8092, 0.1969, 0.6493], ["Al", 0.8166, 0.9344, 0.8859], ["O", 0.1063, 0.6988, 0.6919], ["O", 0.1566, 0.3329, 0.838], ["Al", 0.9856, 0.2241, 0.8237], ["Zr", 0.086, 0.7971, 0.727], ["O", 0.8248, 0.4733, 0.6927], ["O", 0.6865, 0.8588, 0.8577], ["O", 0.5169, 0.6512, 0.9125], ["O", 0.0736, 0.8944, 0.9138], ["Al", 0.465, 0.4779, 0.7173], ["O", 0.7978, 0.7502, 0.811], ["Zr", 0.6438, 0.0084, 0.9353], ["O", 0.121, 0.3291, 0.651], ["O", 0.5157, 0.0374, 0.9613], ["O", 0.8593, 0.5258, 0.8035], ["Al", 0.9544, 0.4828, 0.8314], ["O", 0.1612, 0.3433, 0.9577], ["Al", 0.2134, 0.9733, 0.9404], ["Al", 0.851, 0.8122, 0.667], ["Al", 0.1794, 0.3434, 0.6897], ["O", 0.4883, 0.3393, 0.6973], ["O", 0.5209, 0.9952, 0.6466], ["Al", 0.4887, 0.121, 0.7777], ["O", 0.9153, 0.7072, 0.7561], ["O", 0.1788, 0.8186, 0.9613], ["Zr", 0.1434, 0.9644, 0.8723], ["O", 0.5746, 0.6729, 0.7664], ["Al", 0.6497, 0.7029, 0.9414], ["O", 0.8438, 0.1833, 0.9599], ["Al", 0.9302, 0.845, 0.9375], ["Al", 0.2883, 0.3003, 0.7776], ["Al", 0.6339, 0.1476, 0.6668], ["Al", 0.1616, 0.0632, 0.6677], ["Zr", 0.3557, 0.3609, 0.8511], ["O", 0.5991, 0.125, 0.8612], ["O", 0.8083, 0.7027, 0.9592], ["Al", 0.1889, 0.5817, 0.7805], ["O", 0.6506, 0.1909, 0.9158], ["Zr", 0.5023, 0.2275, 0.9355], ["O", 0.6171, 0.2875, 0.6483], ["Al", 0.9128, 0.7066, 0.7951], ["Zr", 0.6773, 0.3748, 0.7208], ["Zr", 0.4509, 0.6, 0.7981], ["Zr", 0.2439, 0.8118, 0.823], ["Al", 0.5286, 0.741, 0.6787], ["O", 0.8184, 0.3593, 0.7491], ["O", 0.318, 0.1746, 0.6469], ["O", 0.5164, 0.5528, 0.9616], ["O", 0.7902, 0.0579, 0.9036], ["Zr", 0.7458, 0.732, 0.7385], ["O", 0.2703, 0.4407, 0.8893], ["O", 0.1196, 0.1425, 0.7848], ["O", 0.3579, 0.1743, 0.7841], ["O", 0.3231, 0.1273, 0.9614], ["Zr", 0.4878, 0.7287, 0.8748], ["O", 0.9441, 0.9387, 0.8617], ["Al", 0.4817, 0.3225, 0.6596], ["O", 0.2529, 0.4666, 0.7776], ["O", 0.3983, 0.3994, 0.807], ["Zr", 0.3328, 0.871, 0.677], ["O", 0.1644, 0.989, 0.747], ["O", 0.4704, 0.0902, 0.69], ["O", 0.0871, 0.7524, 0.8572], ["O", 0.9912, 0.3341, 0.9086], ["O", 0.3151, 0.6432, 0.9597], ["O", 0.505, 0.4791, 0.6474], ["O", 0.9272, 0.2039, 0.86], ["O", 0.5397, 0.9898, 0.7593], ["Zr", 0.7986, 0.2426, 0.8837], ["O", 0.5108, 0.3251, 0.8526], ["Al", 0.5381, 0.0265, 0.721], ["O", 0.3628, 0.7332, 0.7922], ["Al", 0.9533, 0.6015, 0.671], ["O", 0.0393, 0.9806, 0.9607], ["O", 0.4249, 0.3463, 0.9205], ["O", 0.633, 0.5052, 0.7382], ["O", 0.1143, 0.6049, 0.8124], ["O", 0.2132, 0.8602, 0.6445], ["Al", 0.8263, 0.8922, 0.8306], ["Al", 0.9682, 0.3365, 0.662], ["Al", 0.9413, 0.0707, 0.7719], ["O", 0.8961, 0.7913, 0.7025], ["O", 0.9276, 0.3344, 0.808], ["O", 0.3823, 0.7092, 0.6541], ["O", 0.9907, 0.4947, 0.6476], ["O", 0.591, 0.6641, 0.7047], ["O", 0.8828, 0.0496, 0.81], ["O", 0.3293, 0.4892, 0.6996], ["Al", 0.9979, 0.3325, 0.9461], ["O", 0.7137, 0.1711, 0.7056], ["O", 0.1755, 0.6943, 0.7553], ["Zr", 0.3256, 0.1403, 0.7209], ["O", 0.1807, 0.6789, 0.9116], ["Al", 0.175, 0.6622, 0.9476], ["O", 0.6326, 0.2387, 0.8009], ["Al", 0.0956, 0.3596, 0.8742], ["Al", 0.1924, 0.0196, 0.7847], ["O", 0.6556, 0.8523, 0.9599], ["O", 0.0091, 0.3301, 0.6988], ["O", 0.346, 0.3255, 0.7412]]}, "definitions": "The barrier for holes is the channel's valence edge less the insulator's, and that for electrons is the insulator's conduction edge less the channel's. By our own rule, the glass's valence edge passes over one filled level for every 20 anions, which in oxides usually puts it 0.2 to 0.7 eV under the highest, and with nitrogen can put it further. Its conduction edge passes over up to as many empty levels that are spread over fewer than ten atoms.", "notes_on_the_results": {"known_limit": "Against 12 measured cases on GaN and SiC, ten of this method's conduction edges were within about 0.8 eV, as often high as low. MgO's was about 3 eV too low, and that of an oxide of Al and Ti 1.5 eV too high. So a change in the barrier for electrons between insulators was no better than predicting none. "}, "run_times": ["r²SCAN and HSE06 on the channel's crystal (4 atoms): 11 s on 16 vCPUs (Intel Xeon).", "melt, quench and vibrations of the glass with PET-MAD, 6 runs (114 atoms): 2,028 to 2,134 s each on 4 vCPUs (AMD EPYC).", "r²SCAN relaxation of the glass in the DFT code, 6 runs (114 atoms): 77 to 222 s each on 16 vCPUs (AMD EPYC, Intel Xeon).", "levels of the glass in the DFT code, once with HSE06 and twice with dielectric-dependent PBE0, 6 runs (114 atoms): 200 to 488 s each on 16 vCPUs (AMD EPYC, Intel Xeon).", "melt and quench of the insulator on the channel with PET-MAD, 10 runs (299 atoms): 721 to 2,574 s each on 16 vCPUs (AMD EPYC, Intel Xeon).", "r²SCAN relaxation of the stack in the DFT code, 10 runs (389 atoms): 317 to 561 s each on 16 vCPUs (AMD EPYC, Intel Xeon)."]}